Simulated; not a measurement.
{"material": "amorphous SiO₂/largely crystalline HfO₂ with an oxide layer of 75% Mo and 25% Dy", "family": "dipole layers between amorphous silica and largely crystalline hafnia", "design": {"dopant": "Mo", "codopant": "Dy", "share": 25}, "added_cations_1e14_per_cm2": {"Dy": 1.81, "Mo": 5.44}, "method": "Learned potentials made this structure. NEP89 quenched the two films, and PET-MAD relaxed them, and then, with every mass set to 25 u, melted the middle of the stack at 5000 K, held it at 3200 K for 4.5 ps, cooled it to 1400 K in 9 ps and then to 100 K, and relaxed it. r²SCAN in our DFT code at 500 eV (PAW, Γ point, dipole correction) then relaxed it for up to 12 steps, towards 0.12 eV/Å. Atoms tagged 0 stayed where the potentials put them, and those tagged 2 moved as one body. The undoped stacks' and crystalline oxides' values were calculated beforehand in our DFT code, with the same PAW files. A threshold shift is the vacuum step of a blank, which is the same stack with a layer of HfO₂, less this stack's. The learned potential is poor for open 4f shells, so it melted Y in place of Dy, and only the DFT relaxation tells the two apart. There Dy is trivalent, with its 4f electrons held in the core, so their levels are left out of the gap.", "check_against_measurements": "This method missed its check: for six elements, differences between mean shifts were 0.32 V off, where 0.25 was allowed and predicting no change gives 0.44. That supports a large change's direction, and not its size. The other quantities are unchecked. Measured with Dy alone, in other stacks: about −0.25 V from a 1 nm cap, of which an unknown share reached the interface (Van Elshocht et al., Journal of Vacuum Science and Technology B 27, 209, 2009). No measured shift was compared for Mo.", "limits": "There is no silicon channel, gate metal or fixed charge, and the layer was put at the interface by hand. The potentials have no explicit long-range electrostatics. PET-MAD's energies favour large dipoles more than r²SCAN's do, so it probably exaggerates differences between layers. The slab's free faces can set its gap. The melt's height is fixed by an assumed volume for each oxide, which the added thickness mostly repeats.", "note": "This is one small glass. Its step scatters from glass to glass by 0.6 to 1.2 V, depending on the layer, so only the mean of many is a prediction. A state's shares are as our DFT code divides it among the atoms, and another division would give other shares.", "caution": "Some of these results are doubtful; see the notes after them.", "zero_of_the_shifts": "The blank only adds HfO₂ to HfO₂, which should shift nothing, yet its vacuum step lies 0.26 ± 0.05 V from that of the stack with no layer, for an unknown cause. So the zero of these shifts is unsure by about that much, and those from the blank were mostly more negative than the measured ones. This layer's mean shift is negative from the blank and positive from the stack with no layer, so the calculation doesn't show which way it moves a threshold.", "threshold_shift_of_all_cells_V": {"mean": -0.153, "standard_error": 0.077, "cells": 123, "mean_from_the_stack_with_no_layer": 0.105}, "r2SCAN": {"vacuum_step_hafnia_less_silica_eV": -2.569, "slab_gap_eV": 1.653, "highest_filled_state_shares": {"O": 0.95, "Si": 0.03, "Hf": 0.0, "Mo": 0.01, "Dy": 0.01}, "lowest_empty_state_shares": {"O": 0.38, "Si": 0.0, "Hf": 0.03, "Mo": 0.58, "Dy": 0.0}, "threshold_shift_V": 0.74, "largest_force_left_eV_per_angstrom": 0.082, "dopants": {"Dy": {"effective_coordination_number": 6.03, "oxygen_bond_angstrom": 2.252, "share_of_its_oxygens_on_Si": 0.15, "share_of_its_oxygens_on_Hf": 0.54}, "Mo": {"effective_coordination_number": 4.07, "oxygen_bond_angstrom": 1.793, "share_of_its_oxygens_on_Si": 0.04, "share_of_its_oxygens_on_Hf": 0.5}}, "Si_O_Si_bridges": 46, "oxygens_on_one_Si": 4, "O_O_bonds": 0}, "structure_from_the_learned_potentials": {"cell_angstrom": [10.5, 10.5, 30.0], "elements": "O O Si O O Si O O O O Si Si O Si O O Si Si Si O Si O O O Si Si O O O O Si Si O O O O Si O O O O O Si O Si Si O Si O O O O Si O O O O O O O O Si O Si Si Si O O Si O O O O O Hf O O O O O O Hf Hf Hf Hf O Hf Hf O O O O O O O Hf O Hf O O O O O O Hf O Hf Hf O O Hf O Hf O O O O O Hf Hf Hf O O Hf O O O Hf O O O Hf Hf O O Hf O O O O Hf Hf O O Mo O Dy O Mo Mo O O O O Mo Mo Dy O O O O O O O Mo O O O O O O O O", "tags": "10011100110111100111001010010100011010000001010000110001011001111111010121122121211112211111222221211221122211222122111111112222111221221211222211111111111111111111111111111", "positions_angstrom": [[9.319, 7.659, 11.041], [4.109, 6.675, 7.207], [1.584, 4.051, 7.73], [9.391, 10.009, 11.842], [7.518, 5.735, 10.651], [1.141, 4.521, 10.701], [2.352, 7.379, 5.454], [8.678, 5.124, 7.347], [5.338, 1.032, 9.692], [8.835, 3.598, 9.436], [1.629, 8.667, 6.174], [8.949, 6.124, 11.373], [0.839, 8.459, 12.736], [2.167, 8.484, 9.342], [7.149, 1.035, 11.466], [1.655, 8.47, 7.8], [7.398, 9.168, 8.263], [2.384, 8.576, 13.225], [8.374, 0.213, 10.791], [2.318, 1.993, 13.021], [3.836, 0.393, 6.032], [2.869, 3.189, 7.262], [3.292, 7.416, 12.509], [0.127, 3.354, 7.566], [3.324, 6.352, 11.268], [7.943, 5.652, 5.983], [7.91, 9.407, 5.163], [0.931, 9.068, 10.226], [6.96, 10.434, 7.343], [2.655, 7.062, 9.953], [5.672, 6.67, 7.627], [6.789, 10.482, 5.722], [5.194, 10.15, 5.482], [3.522, 9.384, 9.41], [3.003, 10.029, 12.715], [5.534, 3.272, 6.388], [10.39, 8.778, 11.46], [0.074, 8.82, 5.686], [6.182, 8.06, 8.322], [6.534, 6.389, 6.295], [7.602, 4.289, 5.111], [2.514, 9.981, 5.78], [3.943, 3.288, 6.032], [2.896, 1.078, 10.44], [9.007, 8.393, 5.889], [5.846, 1.877, 10.99], [3.984, 0.674, 7.637], [2.973, 6.073, 6.201], [8.116, 2.613, 7.014], [3.692, 1.853, 5.278], [0.594, 3.013, 10.968], [1.841, 4.426, 9.262], [9.042, 3.619, 7.862], [3.614, 4.779, 5.378], [7.008, 1.477, 5.078], [4.834, 5.821, 10.976], [8.846, 6.849, 5.336], [2.335, 5.1, 11.646], [10.302, 5.417, 10.748], [8.65, 8.45, 7.487], [5.913, 5.393, 8.595], [3.9, 0.45, 9.251], [9.352, 1.252, 10.038], [9.507, 2.745, 10.657], [3.235, 0.999, 12.048], [6.098, 5.082, 10.216], [10.341, 1.776, 14.45], [6.024, 3.463, 10.594], [7.038, 2.917, 5.848], [7.774, 9.645, 9.736], [1.665, 5.462, 6.952], [4.726, 1.646, 12.168], [0.479, 6.018, 24.916], [9.37, 7.959, 19.166], [2.575, 4.263, 20.709], [8.119, 7.759, 22.907], [5.398, 0.764, 23.102], [7.297, 7.886, 16.168], [8.163, 2.507, 24.862], [8.819, 5.862, 12.932], [0.473, 2.518, 24.921], [5.392, 9.492, 19.768], [2.64, 7.751, 20.718], [10.365, 2.583, 19.392], [5.414, 6.068, 19.652], [0.472, 9.52, 24.922], [6.871, 4.258, 24.489], [8.05, 7.777, 20.755], [5.974, 9.944, 17.813], [6.297, 1.042, 20.024], [4.11, 7.768, 19.355], [2.067, 6.095, 17.158], [8.119, 4.256, 22.904], [8.163, 9.504, 24.868], [5.398, 4.264, 23.099], [1.621, 7.769, 24.493], [0.148, 0.766, 23.105], [2.6, 0.85, 20.802], [2.869, 7.775, 22.906], [3.958, 2.54, 21.048], [6.844, 9.43, 21.161], [8.119, 0.755, 22.909], [5.398, 7.767, 23.101], [1.336, 2.535, 20.979], [5.14, 2.454, 19.164], [0.146, 7.768, 23.106], [4.283, 2.514, 23.388], [6.869, 7.759, 24.492], [6.559, 7.795, 19.306], [6.234, 3.932, 19.995], [1.619, 0.768, 24.496], [8.168, 6.003, 24.862], [9.534, 2.513, 23.39], [8.988, 2.499, 21.173], [5.722, 2.512, 24.916], [2.914, 9.52, 24.866], [3.886, 4.542, 19.004], [3.875, 0.545, 19.213], [7.989, 4.427, 20.852], [2.465, 8.123, 16.803], [0.16, 9.499, 19.247], [4.504, 7.639, 16.524], [1.549, 6.003, 20.787], [8.066, 0.591, 20.858], [2.87, 4.266, 22.903], [2.919, 6.019, 24.857], [2.917, 2.522, 24.865], [9.536, 6.012, 23.39], [9.294, 6.07, 21.216], [1.51, 7.861, 18.904], [4.041, 5.955, 21.235], [9.532, 9.515, 23.394], [6.868, 0.759, 24.493], [3.993, 9.544, 21.3], [5.726, 6.012, 24.913], [4.286, 6.015, 23.384], [9.375, 0.678, 19.313], [0.148, 4.263, 23.105], [9.238, 4.268, 19.323], [1.498, 9.586, 20.768], [1.624, 4.266, 24.491], [4.282, 9.516, 23.392], [5.721, 9.512, 24.92], [2.869, 0.773, 22.91], [2.832, 4.421, 17.232], [6.577, 5.563, 17.892], [0.112, 6.041, 19.052], [4.207, 4.66, 16.306], [2.568, 0.73, 17.408], [7.664, 6.128, 16.619], [2.329, 8.364, 14.85], [9.352, 5.95, 17.028], [0.684, 4.144, 13.844], [3.47, 2.406, 17.679], [8.035, 1.833, 16.729], [5.751, 8.942, 16.366], [8.865, 3.978, 13.821], [2.14, 1.228, 15.783], [9.594, 2.479, 17.403], [8.72, 3.058, 11.997], [6.801, 6.107, 21.089], [6.537, 2.314, 17.671], [8.166, 0.142, 16.55], [1.372, 4.039, 18.909], [1.3, 2.623, 14.41], [1.19, 9.732, 17.345], [1.41, 1.075, 18.927], [1.68, 3.594, 16.102], [7.766, 2.505, 15.144], [9.359, 9.48, 21.253], [5.56, 9.856, 14.972], [7.368, 5.16, 15.237], [3.637, 9.87, 16.942]]}, "structure_after_r2SCAN": {"cell_angstrom": [10.5, 10.5, 30.0], "elements": "O O Si O O Si O O O O Si Si O Si O O Si Si Si O Si O O O Si Si O O O O Si Si O O O O Si O O O O O Si O Si Si O Si O O O O Si O O O O O O O O Si O Si Si Si O O Si O O O O O Hf O O O O O O Hf Hf Hf Hf O Hf Hf O O O O O O O Hf O Hf O O O O O O Hf O Hf Hf O O Hf O Hf O O O O O Hf Hf Hf O O Hf O O O Hf O O O Hf Hf O O Hf O O O O Hf Hf O O Mo O Dy O Mo Mo O O O O Mo Mo Dy O O O O O O O Mo O O O O O O O O", "tags": "10011100110111100111001010010100011010000001010000110001011001111111010121122121211112211111222221211221122211222122111111112222111221221211222211111111111111111111111111111", "positions_angstrom": [[9.312, 7.669, 11.006], [4.109, 6.675, 7.207], [1.584, 4.051, 7.73], [9.398, 10.006, 11.843], [7.499, 5.725, 10.664], [1.134, 4.545, 10.678], [2.352, 7.379, 5.454], [8.678, 5.124, 7.347], [5.364, 1.0, 9.678], [8.817, 3.587, 9.433], [1.629, 8.667, 6.174], [8.943, 6.133, 11.332], [0.844, 8.438, 12.707], [2.164, 8.498, 9.331], [7.174, 1.036, 11.451], [1.655, 8.47, 7.8], [7.398, 9.168, 8.263], [2.397, 8.606, 13.151], [8.391, 0.207, 10.78], [2.376, 2.065, 12.901], [3.836, 0.393, 6.032], [2.869, 3.189, 7.262], [3.318, 7.442, 12.474], [0.127, 3.354, 7.566], [3.317, 6.363, 11.242], [7.943, 5.652, 5.983], [7.91, 9.407, 5.163], [0.927, 9.088, 10.214], [6.96, 10.434, 7.343], [2.636, 7.071, 9.941], [5.672, 6.67, 7.627], [6.789, 10.482, 5.722], [5.194, 10.15, 5.482], [3.52, 9.39, 9.431], [2.983, 10.062, 12.64], [5.534, 3.272, 6.388], [10.387, 8.778, 11.437], [0.074, 8.82, 5.686], [6.182, 8.06, 8.322], [6.534, 6.389, 6.295], [7.602, 4.289, 5.111], [2.514, 9.981, 5.78], [3.943, 3.288, 6.032], [2.911, 1.13, 10.376], [9.007, 8.393, 5.889], [5.873, 1.865, 10.958], [3.984, 0.674, 7.637], [2.973, 6.073, 6.201], [8.116, 2.613, 7.014], [3.692, 1.853, 5.278], [0.584, 3.041, 10.966], [1.858, 4.425, 9.26], [9.042, 3.619, 7.862], [3.614, 4.779, 5.378], [7.008, 1.477, 5.078], [4.816, 5.806, 10.964], [8.846, 6.849, 5.336], [2.311, 5.131, 11.642], [10.289, 5.43, 10.687], [8.65, 8.45, 7.487], [5.913, 5.393, 8.595], [3.917, 0.446, 9.229], [9.38, 1.243, 10.037], [9.506, 2.741, 10.639], [3.26, 1.018, 11.971], [6.085, 5.073, 10.204], [10.539, 1.862, 14.487], [6.012, 3.454, 10.568], [7.038, 2.917, 5.848], [7.788, 9.64, 9.734], [1.665, 5.462, 6.952], [4.759, 1.617, 12.136], [0.778, 6.209, 24.725], [9.663, 8.139, 18.992], [2.865, 4.442, 20.531], [8.418, 7.95, 22.716], [5.698, 0.955, 22.911], [7.494, 7.961, 15.862], [8.463, 2.698, 24.671], [8.872, 5.88, 12.898], [0.773, 2.709, 24.73], [5.693, 9.676, 19.568], [2.934, 7.942, 20.533], [10.655, 2.776, 19.195], [5.707, 6.248, 19.489], [0.771, 9.711, 24.731], [7.17, 4.449, 24.298], [8.343, 7.954, 20.568], [6.25, 10.028, 17.584], [6.567, 1.206, 19.849], [4.381, 7.95, 19.148], [2.336, 6.24, 17.064], [8.418, 4.447, 22.713], [8.463, 9.695, 24.676], [5.698, 4.454, 22.908], [1.92, 7.96, 24.302], [0.448, 0.957, 22.914], [2.892, 1.043, 20.62], [3.168, 7.966, 22.715], [4.258, 2.713, 20.858], [7.153, 9.615, 20.961], [8.418, 0.946, 22.718], [5.698, 7.958, 22.91], [1.634, 2.721, 20.825], [5.444, 2.644, 18.973], [0.446, 7.959, 22.915], [4.582, 2.705, 23.197], [7.169, 7.95, 24.301], [6.842, 7.971, 19.145], [6.538, 4.106, 19.824], [1.918, 0.959, 24.305], [8.468, 6.194, 24.671], [9.834, 2.704, 23.2], [9.293, 2.69, 20.985], [6.022, 2.703, 24.725], [3.214, 9.711, 24.676], [4.19, 4.731, 18.854], [4.161, 0.706, 19.001], [8.297, 4.612, 20.661], [2.723, 8.257, 16.696], [0.43, 9.683, 19.092], [4.716, 7.754, 16.303], [1.854, 6.188, 20.587], [8.35, 0.784, 20.67], [3.169, 4.457, 22.712], [3.219, 6.21, 24.666], [3.216, 2.712, 24.674], [9.836, 6.203, 23.199], [9.604, 6.251, 21.022], [1.779, 8.058, 18.74], [4.338, 6.16, 21.062], [9.832, 9.706, 23.202], [7.167, 0.95, 24.302], [4.3, 9.728, 21.102], [6.025, 6.203, 24.722], [4.586, 6.206, 23.194], [9.662, 0.872, 19.131], [0.448, 4.454, 22.914], [9.529, 4.456, 19.121], [1.795, 9.781, 20.594], [1.923, 4.457, 24.3], [4.581, 9.707, 23.201], [6.02, 9.702, 24.729], [3.169, 0.964, 22.719], [3.154, 4.576, 17.074], [6.876, 5.754, 17.763], [0.417, 6.213, 18.848], [4.522, 4.862, 16.154], [2.873, 0.883, 17.264], [7.929, 6.252, 16.438], [2.407, 8.452, 14.782], [9.62, 6.156, 16.854], [0.819, 4.237, 13.768], [3.758, 2.607, 17.542], [8.339, 1.894, 16.588], [5.978, 9.042, 16.133], [9.057, 3.986, 13.756], [2.459, 1.422, 15.648], [9.879, 2.658, 17.209], [8.714, 3.052, 11.976], [7.108, 6.283, 20.912], [6.853, 2.425, 17.53], [8.526, 0.202, 16.512], [1.664, 4.206, 18.744], [1.481, 2.732, 14.334], [1.489, 9.946, 17.214], [1.712, 1.279, 18.767], [2.01, 3.784, 15.922], [7.958, 2.442, 14.986], [9.658, 9.677, 21.062], [5.796, 9.991, 14.764], [7.629, 5.13, 15.183], [3.914, 10.018, 16.765]]}, "notes_on_the_results": {"known_limit": "Where our DFT code holds a lanthanide's 4f shell in the core, it uses pslibrary's PAW files with an added f projector. That projector was set by agreement with VASP, so a repeat in VASP isn't wholly independent. "}, "run_times": ["melt and quench of 2 cells with the learned potential PET-MAD, 64 runs (173 atoms): 3,286 to 8,444 s each on 4 vCPUs (AMD EPYC, Intel Xeon).", "r²SCAN relaxation in our DFT code, 126 runs (173 atoms): 131 to 970 s each on 16 vCPUs (AMD EPYC, Intel Xeon).", "HSE06 single point in our DFT code, 4 runs (173 atoms): 811 to 1,374 s each on 16 vCPUs (AMD EPYC, Intel Xeon)."]}